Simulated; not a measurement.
{"formula": "IrAsTe", "space_group": "P2_13", "property": "second-order optical susceptibility", "method": {"name": "r²SCAN perturbation theory to third order, for the electrons at low frequency with the ions held", "program": "The DFT code, with our own scripts for the figures over directions", "known_error": "In our tests on CdTe, ZnGeP₂, GaAs and ZnO, whose gaps in r²SCAN are under 1.5 eV, the largest entries were 1.2, 1.2, 1.35 and 3.2 times those measured with infrared light (ZnO's by Zu et al., arXiv:2304.14532), and a smaller entry was far rougher."}, "notes": ["The response has local fields but no excitons, and keeps r²SCAN's own gap, which is about 1.3 eV on its k-mesh, though a mesh can miss the band edges.", "d is half of χ⁽²⁾, in Voigt's notation with x, y and z along a, b and c. Symmetry, and Kleinman's at low frequency, gives the entries that aren't listed, and all change sign in the inverted crystal.", "A powder's d is Kurtz and Perry's root mean square over orientations, which ignores phase matching. The largest d is a size, without its sign.", "A direction in square brackets is a lattice vector's.", "The values leave out spin–orbit coupling."], "caution": "The crystal's structure or ground state is in some doubt; see the notes after the results.", "structure": {"cell": {"a": 6.204}, "sites": [["Ir", "4a", 0.0111, 0.0111, 0.0111], ["As", "4a", 0.6221, 0.6221, 0.6221], ["Te", "4a", 0.3784, 0.3784, 0.3784]], "relaxed_in": "r²SCAN", "starting_structure": "a calculated one from the Materials Project"}, "values": {"powder_d_pm_per_V": 25.3, "largest_d_with_pump_and_harmonic_polarised_alike_pm_per_V": 34.5, "light_polarised_for_that_d": "along [111]", "d_pm_per_V": {"d14": -29.9}, "refractive_index": 4.13, "miller_ratio_pm_per_V": 0.006}, "ground_state": {"method": "r²SCAN", "program": "dft", "energy_above_hull_meV_per_atom": 0, "magnetic_order": "none"}, "notes_on_the_results": {"notes": ["Miller's ratio is the powder's d over the cube of the mean linear susceptibility. The run bounds its own numerical error at 0.02 pm/V in an entry of d.", "The remaining notes are on the crystal's structure and ground state.", "Without spin–orbit coupling, a narrow gap in r²SCAN of a compound of Sb, Te, Hg or Tl can be too wide as well as too narrow."]}, "run_times": {"this_property": ["r²SCAN DFPT Raman tensors and χ⁽²⁾ with their ground state (12 atoms, 4×4×4 k-mesh, further k-points of its own for the field's response): 3.3 min on 16 vCPUs (Intel Xeon)."]}}